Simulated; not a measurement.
{"formula": "RhAsP", "space_group": "P2_1/c", "property": "elastic stiffness", "method": {"name": "r²SCAN, from the stresses under strains of about 1% with the atoms relaxed, at 0 K", "program": "dft", "known_error": "In our tests of r²SCAN on semiconductors and insulators without moments, the bulk modulus was typically 6% from the measured one (167 crystals), and the shear modulus 4%, mostly too high (57). The strained cells have tetrahedra with Blöchl's correction."}, "notes": ["The constants are the independent ones, in Voigt's notation, with x along a and y in the plane of a and b.", "The first three moduli are a polycrystal's, as Hill's means of Reuss's and Voigt's bounds, and they give the sound speeds and the Debye temperature. The hydrostatic bulk modulus is a single crystal's, in the limit of zero pressure. The minimum conductivity is Cahill's estimate of what vibrations alone would carry in the same solid fully disordered, at high temperature, and isn't the crystal's.", "An elastically stable crystal can still have unstable vibrations."], "caution": "The crystal's structure or ground state is in some doubt; see the notes after the results.", "values": {"bulk_modulus_GPa": 162, "shear_modulus_GPa": 103, "young_modulus_GPa": 255, "poisson_ratio": 0.24, "elastically_stable": true, "elastic_constants_GPa": {"C11": 301, "C12": 74.9, "C13": 85.7, "C22": 384, "C23": 73.4, "C33": 319, "C44": 93.9, "C55": 83.5, "C66": 110, "C15": 13.5, "C25": -14.5, "C35": -43.6, "C46": -26.3}, "density_g_per_cm3": 7.12, "hydrostatic_bulk_modulus_GPa": 160, "bulk_modulus_bounds_GPa": [160, 164], "shear_modulus_bounds_GPa": [97.6, 109], "universal_anisotropy_index": 0.6, "bulk_over_shear_modulus": 1.57, "young_moduli_along_x_y_z_GPa": [261, 355, 262], "linear_compressibilities_along_x_y_z_per_TPa": [2.17, 1.78, 2.3], "longitudinal_sound_speed_km_per_s": 6.48, "transverse_sound_speed_km_per_s": 3.81, "mean_sound_speed_km_per_s": 4.22, "debye_temperature_K": 496, "minimum_lattice_thermal_conductivity_W_per_m_K": 1.2}, "structure": {"cell": {"a": 5.92, "b": 5.962, "c": 6.033, "beta": 113.78}, "sites": [["Rh", "4e", 0.2382, 0.0067, 0.2139], ["As", "4e", 0.1673, 0.6243, 0.3114], ["P", "4e", 0.3435, 0.1254, 0.6265]], "relaxed_in": "r²SCAN", "starting_structure": "a guess, made by putting other elements into another crystal's structure, and relaxing or resizing it with learned potentials"}, "ground_state": {"method": "r²SCAN", "program": "dft", "energy_above_hull_meV_per_atom": 43, "magnetic_order": "none"}, "notes_on_the_results": {"notes": ["The remaining notes are on the crystal's structure and ground state.", "Another structure of this formula, one from Alexandria in space group P2_1, lies 31 meV per atom below the crystal.", "In r²SCAN, a gap as narrow as this crystal's is often half the real one, or less."]}, "run_times": {"this_property": ["r²SCAN relaxation in a fixed cell for the elastic constants, 8 runs (12 atoms, 1,584 k-points): from 45 s (6 steps) to 98 s (7 steps) on 16 vCPUs (AMD EPYC), summing to 9.3 min."]}}